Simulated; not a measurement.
{"formula": "PtGeTe", "space_group": "P2_13", "property": "infrared spectrum", "method": {"name": "r²SCAN, from the harmonic vibrations at Γ and the Born charges", "program": "dft", "known_error": "In our tests of r²SCAN on 200 measured infrared and Raman lines of 41 crystals, half of the frequencies were within 1.6% and nine in ten within 7%, soft ones worst, but no intensity was compared with a measurement."}, "notes": ["By symmetry, the optical modes are 3A + 3E, seen in Raman spectra alone; and 8T, seen in both Raman and infrared spectra.", "Only a few kinds of bond are examined in naming a mode's motion, so it may also stretch others.", "The lines are at their harmonic, transverse frequencies. Stability away from Γ wasn't calculated. Intensities are areas, averaged over directions and for a mole of the formula as it's written. A relative one has the largest as 100, and is null where symmetry forbids the line. Only the main shares of the kinetic energy are given.", "The values leave out spin–orbit coupling."], "caution": "The crystal's structure or ground state is in some doubt; see the notes after the results.", "structure": {"cell": {"a": 6.296}, "sites": [["Pt", "4a", 0.0145, 0.0145, 0.0145], ["Ge", "4a", 0.6214, 0.6214, 0.6214], ["Te", "4a", 0.3768, 0.3768, 0.3768]], "relaxed_in": "r²SCAN", "starting_structure": "a calculated one from the Materials Project"}, "values": {"infrared_active_lines": 8, "strongest_line_cm-1": 211, "its_intensity_km_per_mol": 408, "total_intensity_km_per_mol": 813, "highest_polar_longitudinal_frequency_cm-1": 226, "lines": [{"frequency_cm-1": 90, "symmetry": "T", "relative_intensity": 4, "raman_active": true, "kinetic_energy": "Pt 52%, Te 31%, Ge 17%"}, {"frequency_cm-1": 90, "symmetry": "A", "relative_intensity": null, "raman_active": true, "kinetic_energy": "Te 42%, Pt 40%, Ge 18%"}, {"frequency_cm-1": 98, "symmetry": "E", "relative_intensity": null, "raman_active": true, "kinetic_energy": "Pt 65%, Te 24%"}, {"frequency_cm-1": 129, "symmetry": "T", "relative_intensity": 0, "raman_active": true, "kinetic_energy": "Pt 84%"}, {"frequency_cm-1": 140, "symmetry": "A", "relative_intensity": null, "raman_active": true, "kinetic_energy": "Pt 60%, Te 32%"}, {"frequency_cm-1": 141, "symmetry": "T", "relative_intensity": 32, "raman_active": true, "kinetic_energy": "Te 44%, Pt 44%"}, {"frequency_cm-1": 150, "symmetry": "E", "relative_intensity": null, "raman_active": true, "kinetic_energy": "Te 65%, Ge 26%"}, {"frequency_cm-1": 159, "symmetry": "T", "relative_intensity": 6, "raman_active": true, "kinetic_energy": "Te 65%, Ge 25%"}, {"frequency_cm-1": 177, "symmetry": "T", "relative_intensity": 2, "raman_active": true, "kinetic_energy": "Te 70%, Pt 28%"}, {"frequency_cm-1": 199, "symmetry": "A", "relative_intensity": null, "raman_active": true, "kinetic_energy": "Ge 74%, Te 26%", "motion": "stretches Ge–Te"}, {"frequency_cm-1": 203, "symmetry": "E", "relative_intensity": null, "raman_active": true, "kinetic_energy": "Ge 64%, Pt 26%", "motion": "stretches Pt–Ge"}, {"frequency_cm-1": 207, "symmetry": "T", "relative_intensity": 52, "raman_active": true, "kinetic_energy": "Ge 68%, Pt 22%", "motion": "stretches Pt–Ge"}, {"frequency_cm-1": 211, "symmetry": "T", "relative_intensity": 100, "raman_active": true, "kinetic_energy": "Ge 77%, Te 16%", "motion": "stretches Ge–Te and Pt–Ge"}, {"frequency_cm-1": 219, "symmetry": "T", "relative_intensity": 2, "raman_active": true, "kinetic_energy": "Ge 79%, Te 17%", "motion": "stretches Pt–Ge"}]}, "ground_state": {"method": "r²SCAN", "program": "dft", "energy_above_hull_meV_per_atom": 29, "magnetic_order": "none"}, "notes_on_the_results": {"notes": ["The Born charges, as means over directions and each element's atoms, are −3.73 for Pt, 3.79 for Ge and −0.06 for Te. A line's dipole needn't follow from the mean Born charges, since their principal values run from −5.02 to −3.09 for Pt and from −0.41 to 0.65 for Te. A flat surface's strongest phonon polariton, at which the permittivity is −1, lies at 225 cm⁻¹.", "The remaining notes are on the crystal's structure and ground state.", "The crystal lies 29 meV per atom above another structure of this formula, one built by analogy with a form of PtSiTe, in space group Pbca.", "Without spin–orbit coupling, a narrow gap in r²SCAN of a compound of Sb, Te, Hg or Tl can be too wide as well as too narrow."]}, "run_times": {"this_property": ["r²SCAN DFPT Γ-point phonons, permittivity and Born charges with their ground state (12 atoms, 250 k-points, further k-points of its own for the field's response): 4.4 min on 4 vCPUs (AMD EPYC 9R45)."]}}